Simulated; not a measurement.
{"formula": "Cs4PdGe2O7", "space_group": "P-1", "property": "band gap", "method": {"name": "HSE06, without phonons or spin–orbit coupling, but for the values that name the coupling", "program": "dft", "known_error": "We have no test on such crystals, and in our tests on nine compounds of Pd, Pt or Ir without moments, none an oxide, fluoride or chloride, HSE06 missed the measured gap by 0.3 eV on average, either way."}, "notes": ["If this gap lies between the filled and the empty d levels of Pd, excitations within that shell can absorb light far below it.", "Coordinates of k are in the reciprocal axes of the conventional cell."], "structure": {"cell": {"a": 6.592, "b": 7.653, "c": 7.7, "alpha": 115.17, "beta": 108.62, "gamma": 98.67}, "sites": [["Cs", "2i", 0.1759, 0.7765, 0.4037], ["Cs", "2i", 0.4514, 0.729, 0.959], ["Pd", "1a", 0, 0, 0], ["Ge", "2i", 0.2812, 0.2766, 0.4217], ["O", "1h", 0.5, 0.5, 0.5], ["O", "2i", 0.0156, 0.2615, 0.2499], ["O", "2i", 0.299, 0.2663, 0.6439], ["O", "2i", 0.3126, 0.0623, 0.2271]], "relaxed_in": "r²SCAN", "starting_structure": "a guess, made by putting other elements into another crystal's structure, and relaxing or resizing it with learned potentials"}, "values": {"band_gap_eV": 3.97, "gap_type": "indirect", "valence_top_at": "zone-boundary point k = (0, 0, 0.5)", "conduction_bottom_at": "zone-boundary point k = (0, 0.5, −0.5)", "least_direct_gap_eV": 4.07, "least_direct_gap_at": "zone-boundary point k = (0, 0.5, −0.5)", "band_gap_with_spin_orbit_eV": 3.94}, "ground_state": {"method": "r²SCAN", "program": "dft", "energy_above_hull_meV_per_atom": 0, "band_gap_eV": 2.38, "magnetic_order": "none"}, "notes_on_the_results": {"notes": ["The gap with spin–orbit coupling is HSE06's, less the 0.03 eV that the coupling takes from the gap in r²SCAN on this structure."]}, "run_times": {"this_property": ["HSE06 single point with band energies (14 atoms, 36 k-points, bands at 6 k-points): 62 s on 16 vCPUs (Intel Xeon).", "r²SCAN+SOC single point with band energies (14 atoms, 36 k-points, with a search for the band edges over many further k-points): 15 s on 16 vCPUs (AMD EPYC).", "Together these used 21 vCPU-minutes.", "Of these, the runs added for a study of the band edges with spin–orbit coupling (methods run: r²SCAN+SOC) used 4.0 vCPU-minutes.", "A calculation may also rest on runs that weren't added for it."]}}